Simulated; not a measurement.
{"formula": "Cu2CdSiTeSe3", "space_group": "Cm", "property": "point defect", "of": {"defect": "In on Cd's site"}, "method": {"name": "DD-RSH-CAM supercell at one k-point, with the atoms held where r²SCAN left them after a search in PBEsol, and corrected for its size", "program": "VASP 6.6.1, with our DFT code for the band gap and the permittivities, and pydefect 0.10.1 for the correction", "known_error": "Seventeen donors' levels were 0.19 eV from measured ones on average, but the six deeper than 0.1 eV were 0.4 off and the worst 1.7."}, "notes": ["Charges from +1 to −1 were calculated, in a supercell of 48 atoms whose images lie 10.7 Å apart. There, at one mean-value k-point, away from Γ, VASP relaxed eleven defect structures with PBEsol, and then, with r²SCAN, the best at each charge that the defect held. A relaxation stops, often at its first step in the second functional, once it is predicted to gain under 4 meV more in the first or 8 meV in the second, and that gain is counted. One that runs out of steps may have up to 50 meV left. The size correction (after Kumagai and Oba) uses a static permittivity of 11.2 to 12.0 by axis.", "Only the nearest neighbours are listed, so longer bonds may be left out.", "The remaining notes are on the crystal's structure and ground state.", "r²SCAN puts Cu's and Ag's filled d levels too high, so such a compound's gap is typically 0.6 to 1.1 eV too narrow, and can close."], "caution": "Some of these results are doubtful; see the notes after them.", "values": {"host_band_gap_eV": 1.78, "stable_charges": [1, 0, -1], "transition_levels": [{"charges": "+1/0", "above_valence_band_eV": 1.44, "below_conduction_band_eV": 0.34}, {"charges": "0/-1", "above_valence_band_eV": 1.62, "below_conduction_band_eV": 0.16}]}, "structure": {"cell": {"a": 8.287, "b": 8.237, "c": 6.878, "beta": 126.03}, "sites": [["Cu", "4b", 0, 0.2373, 0], ["Cd", "2a", 0.4943, 0, 0.4776], ["Si", "2a", 0.9767, 0, 0.4798], ["Te", "2a", 0.3524, 0, 0.7599], ["Se", "2a", 0.8913, 0, 0.7448], ["Se", "4b", 0.3576, 0.2779, 0.2237]], "relaxed_in": "r²SCAN", "starting_structure": "a calculated one from the Open Quantum Materials Database"}, "ground_state": {"method": "r²SCAN", "program": "our DFT code", "energy_above_hull_meV_per_atom": 21, "magnetic_order": "none"}, "notes_on_the_results": {"notes": ["VASP then ran DD-RSH-CAM on three of the defect's structures and on the perfect cell, with the atoms held. Those are the states that were stable in r²SCAN or might become so, and the hybrid hasn't tested any other charge. The valence-band top is the perfect cell's highest level, moved by r²SCAN's step from its k-point to the true top, and the gap of 1.8 eV is DD-RSH-CAM's by our DFT code. These values leave out spin–orbit coupling, which narrows the ground state's gap by 0.06 eV. DD-RSH-CAM's share of exact exchange falls from 100% at short range to 11% at long range, which is the inverse of the crystal's electronic permittivity, and is half way between at 0.4 Å. In our tests DD-RSH-CAM gives Cu₂O its measured gap, but makes those of CuCl, CuBr and CuI 0.5 to 0.8 eV too wide.", "As the Fermi level rises through the gap, the defect's charge goes from +1 to 0, then −1. (+1/0) lies 1.44 eV above the valence-band top and 0.34 eV below the conduction-band bottom. (0/−1) lies 1.62 eV above the valence-band top and 0.16 eV below the conduction-band bottom.", "Counting from the valence-band top, the study from r²SCAN's energies, in HSE06's gap of 1.4 eV, has (+1/0) at 1.16 eV; (0/−1) at 1.34 eV. That puts (+1/0) 0.21 eV and (0/−1) 0.04 eV below HSE06's conduction-band bottom.", "At a charge of +1, it has 3 Se at 2.63 to 2.67 Å and 1 Te at 2.77 Å, where Cd had 3 Se at 2.66 to 2.69 Å and 1 Te at 2.80 Å. At a charge of 0, with one unpaired electron and 38% of the atoms' spin on one In, it has 3 Se at 2.76 Å and 1 Te at 2.91 Å, where Cd had 3 Se at 2.66 to 2.69 Å and 1 Te at 2.80 Å. At a charge of −1, it has 3 Se at 2.86 to 2.91 Å, 2 Cu at 3.23 to 3.33 Å and 2 Te at 3.24 to 3.57 Å, where Cd had 3 Se at 2.66 to 2.69 Å and 1 Te at 2.80 Å, and lies 0.8 Å off the site.", "The charge 0 is stable by only 0.09 eV, which is within this method's error, so it may not be stable at all."]}, "run_times": {"this_property": ["Our DFT code, r²SCAN DFPT permittivity and Born charges with their ground state (8 atoms, 200 k-points, further k-points of its own for the field's response): 1.9 min on 16 vCPUs (AMD EPYC).", "Our DFT code, RPA@r²SCAN dielectric matrix at one q-point with its ground state (8 atoms, 4 k-points, 792 empty bands, 150 eV screening cutoff): 29 s on 16 vCPUs (AMD EPYC).", "Our DFT code, DD-RSH-CAM single point (8 atoms, 75 k-points): 93 s on 16 vCPUs (AMD EPYC).", "Our DFT code, DD-RSH-CAM's screened stand-in single point with band energies (8 atoms, 75 k-points, bands at 3 k-points): 3.9 min on 16 vCPUs (Intel Xeon Platinum 8259CL).", "Our DFT code, r²SCAN single point (8 atoms, 60 k-points): 6 s on 4 vCPUs (AMD EPYC 9R45).", "Our DFT code, HSE06 single point with band energies (8 atoms, 75 k-points, bands at 3 k-points): 87 s on 16 vCPUs (Intel Xeon 6975P-C).", "Our DFT code, r²SCAN single point with band energies (8 atoms, 5×5×5 k-mesh, bands at 4 k-points): 13 s on 4 vCPUs (Intel Xeon 6975P-C).", "Our DFT code, r²SCAN DFPT Γ-point phonons, permittivity and Born charges with their ground state (8 atoms, 200 k-points, further k-points of its own for the field's response): 3.0 min on 16 vCPUs (AMD EPYC).", "pydefect, finite-size charge corrections, 12 runs: 2 to 3 s each on 4 vCPUs (AMD EPYC), summing to 29 s.", "Its runs, timed or not, include those on the perfect crystal, and the semilocal search for the defect's structures."]}}